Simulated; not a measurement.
{"formula": "Ta0.25Nb1.75O5", "space_group": "C2/c", "property": "random alloy", "of": {"alloy": "(Ta1-xNbx)2O5", "x": 0.875}, "method": {"name": "r²SCAN on a special quasirandom cell of 112 atoms, at 0 K and without the entropy of mixing; the gap is HSE06's without spin–orbit coupling, self-consistent on one k-point, plus what a dense mesh adds in the end members, and with degenerate band edges averaged", "program": "The DFT code, and icet 4.0 for the arrangement", "known_error": "In our tests on 35 oxides of early transition metals to which it gave over 4 eV, HSE06's gap was always wider than the measured one, mostly an edge of absorption, by 1.0 eV on average."}, "notes": ["A point with no name holds a band edge of an end member, and in the alloy may lie on a valley's slope.", "In our tests two codes' mixing energies differed by up to 1.3 meV per atom, which here would be 0.04 eV in the interaction parameter.", "The cell holds only 4 Ta atoms, so it is a rough stand-in for a random alloy, above all for the bowing.", "The formation energy is relative to bcc Nb, bcc Ta and O₂ molecules.", "Our list of phases has no other structure of this formula, so none was compared.", "Coordinates of k are in the reciprocal axes of the conventional cell."], "structure": {"cell": {"a": 12.799, "b": 4.89, "c": 5.571, "beta": 104.45}, "sites": [[{"Ta": 0.125, "Nb": 0.875}, "8f", 0.1403, 0.2428, 0.2529], ["O", "4e", 0, 0.1054, 0.25], ["O", "8f", 0.1099, 0.4454, 0.9736], ["O", "8f", 0.2053, 0.0701, 0.6279]], "relaxed_in": "r²SCAN", "starting_structure": "one between the relaxed Ta2O5 and Nb2O5, both begun in the structure of Ta2O5, which is a calculated one from the Open Quantum Materials Database"}, "values": {"band_gap_eV": 4.14, "band_gap_with_spin_orbit_eV": 4.14, "gap_type": "indirect", "valence_top_at": "Γ", "conduction_bottom_at": "near k = (0.78, 0.01, −0.27)", "least_direct_gap_eV": 4.35, "gaps_to_the_conduction_edge_at_other_points_eV": {"near k = (0.17, 0.44, −0.08)": 4.21, "zone-boundary point k = (0.5, 0.5, 0)": 4.26, "near k = (0, 0.56, 0)": 4.26, "zone-boundary point k = (1, 0, 0)": 4.36}, "bowing_at_this_x_eV": 0.39, "end_members_gaps_in_this_structure_eV": {"Ta2O5": 4.73, "Nb2O5": 4.1}, "mixing_energy_meV_per_atom": 0.5, "interaction_parameter_eV_per_shared_site": 0.015, "formation_energy_eV_per_atom": -2.914, "density_g_per_cm3": 5.66, "volume_Å3_per_atom": 12.06, "volume_above_vegards_law_percent": 0.0}, "ground_state": {"method": "r²SCAN", "program": "dft", "energy_above_hull_meV_per_atom": 0}, "notes_on_the_results": {"notes": ["The bowing is of the gap from Γ to near k = (0.78, 0.01, −0.27), which is 4.82 eV in Ta2O5 and 4.10 in Nb2O5.", "The structure is the supercell's average, in Ta2O5's symmetry, and the atoms lie up to 0.04 Å from its sites. A learned potential took the relaxation's first steps, and DFT finished it."]}, "run_times": {"this_property": ["r²SCAN single point, 7 runs (14 atoms): from 5 s (48 k-points) to 28 s (60 k-points, spin-polarised) on 4 vCPUs (Intel Xeon), summing to 1.8 min.", "r²SCAN relaxation, 3 runs: from 11 s (14 atoms, 60 k-points, 8 steps) to 6.5 min (112 atoms, 2×2×2 k-mesh, 7 steps) on 16 vCPUs, summing to 6.9 min.", "r²SCAN single point with band energies, 3 runs: from 6 s (14 atoms, 60 k-points, bands at 134 k-points) to 2.4 min (112 atoms, 1 k-point, bands at 8 k-points) on 16 vCPUs, summing to 2.6 min.", "r²SCAN single point with band energies, 6 runs (14 atoms): from 5 s (8 k-points, bands at 6 k-points) to 11 s (60 k-points, bands at 27 k-points) on 4 vCPUs (Intel Xeon), summing to 49 s.", "r²SCAN+SOC single point with band energies (14 atoms, 48 k-points, bands at 12 k-points): 28 s on 16 vCPUs (Intel Xeon).", "r²SCAN+SOC single point with band energies, 2 runs (14 atoms, 8 k-points, bands at 6 k-points): 36 to 42 s each on 4 vCPUs (Intel Xeon).", "The learned potential PET-MAD, first guess at the structure, which DFT may not use (14 atoms): 10 s on 4 vCPUs (Intel Xeon).", "The learned potential PET-MAD, relaxations of the shaken end members, with the choice of their supercell (112 atoms): 32 s on 4 vCPUs (Intel Xeon).", "HSE06 single point with band energies, 4 runs (14 atoms, bands at 6 k-points): from 36 s (36 k-points) to 58 s (8 k-points) on 16 vCPUs (AMD EPYC), summing to 3.1 min.", "icet and the learned potential PET-MAD, search for a special quasirandom structure, and its relaxation to start DFT from (112 atoms): 39 s on 4 vCPUs (Intel Xeon).", "HSE06 single point with unfolded bands (112 atoms, 1 k-point, bands at 6 k-points): 27 min on 16 vCPUs (AMD EPYC).", "Together these used 11 vCPU-hours.", "Of these, the runs added for a random alloy's supercell used 11 vCPU-hours.", "Its runs, timed or not, include those on its pure end members."]}}